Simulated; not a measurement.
{"defect": "a dangling bond on Si, backed by three C", "passivant": "F", "place": "0.7 Å into the 4H-SiC from interface 1, the Si face, (0001), of 4H-SiC under SiO₂", "stack": "SiO₂ on the polar faces of 4H-SiC (model 3)", "series": ["one dangling bond's passivants (at H183, a dangling bond on Si, backed by three C) in a stack of SiO₂ on the polar faces of 4H-SiC (model 3), by the passivant", "F on the dangling bonds in a stack of SiO₂ on the polar faces of 4H-SiC (model 3)"], "model": "The clean cell has 280 atoms and is 11.1 × 11.1 Å in the plane. It repeats 15 Å of 4H-SiC and 12 Å of amorphous SiO₂, with no vacuum. In the plane the 4H-SiC has r²SCAN's lattice constant (a = 3.078 Å). The film is one small, fully bonded network of about 2.2 g/cm³, which stands in for the glass. Interface 1 has 11 Si–O bonds to the film, with one C adatom on a hollow between three Si (the H3 site). Interface 2 has six C–Si and three C–O bonds to the film. The cell is one of 48 networks that were annealed by switching bonds under a model of springs, with eight H atoms on chosen sorts of site. The learned potential PET-MAD relaxed the lowest, and r²SCAN chose among eight for a low energy, a clean gap, a small field in the channel and a usual density. The cell was aged until 47 anneals and pushes with PET-MAD proposed nothing that r²SCAN put 0.01 eV lower. r²SCAN then relaxed its atoms and its period. A real interface has many local structures, and this is only one.", "method": "Plane-wave PAW DFT in our DFT code, with waves that fade out about a cutoff of 510 eV and end at 561, the one k-point (¼, ¼, ¼) and 0.01 eV of Gaussian smearing. The meta-GGA r²SCAN and the screened hybrid HSE06 each relaxed all the atoms, at a fixed lattice. The learned potential PET-MAD, which knows no charge, relaxed 12 starts of the bare defect and 40 with the passivant, and proposed their forms. Rough neutral single points, and then the relaxed states' orbitals, suggested which charges could be stable with the Fermi level between about -1.6 and 4.7 eV on HSE06's scale below. No charge past ±4 was tried, nor past ±2 in a cell that differs from the clean one only by an O atom or an added H. r²SCAN relaxed the likeliest forms, and any that were built by rule, with the charge +1, 0 or −1 when bare and 0 with the passivant. In each charge that the passivated one held, it also relaxed any new form among the lowest two that another learned potential found from those forms and 32 or more distortions. For the passivated defect that search had two rounds, whose starts and forms are counted together, repeats included. The second had more and other distortions, and handed up to twice as many forms to r²SCAN. HSE06 relaxed the lowest of them, and further starts. Each charge's lowest state was then solved again with a free spin and a search for lower electronic states. A charge counts only if it stays at the defect, and its periodic images are removed by this study's own solution of Komsa and Pasquarello's model for layered dielectrics. The single points are only of the charges that HSE06 holds. So small a cell can't show a shallow level. A layer's band edges are calculated apart, in the same functional on a k-mesh, and lined up by the potential at its inner atoms. They are the bulk material's, and lack a thin layer's confinement, though a monolayer's are those of the lone sheet. A crystal's have r²SCAN's shift from spin–orbit coupling, which nothing else has, and a glass's lie in the tails of its bands. No energy has vibrations or temperature.", "known_errors": "Against 10 measured activation energies of H₂'s reaction with dangling bonds and of the H's loss, with zero-point terms, HSE06 was 0.35 eV off on average (16% of their size). That missed our marks, but beat predicting no change between like cases. The others' mean misses were: HISS 0.36 eV (17%), r²SCAN 0.39 eV (18%). At the Si and Ge of a channel, its barriers counted from H₂ in the gas were on average 0.33 eV too low (21%), and its energies to free an H atom 0.48 eV too high (18%). Some of the measured barriers count from H₂ dissolved in the oxide, which could move that first error by 0.1 eV (6%) either way. Those are all in Si, SiGe, SiC or SiO₂, and no other material's, passivant's or step's energy was checked. r²SCAN's anharmonic X–H stretches were on average 2.6% from 12 measured ones, some of them on free surfaces. That failed our check, as it did no better between like cases than predicting no change. Against 10 measured levels of dangling bonds at Si and SiC under SiO₂, HSE06 was 0.58 eV off on average (28% of the gap). That failed our check, as it did no better between like cases than predicting no change. On Si its +1/0 levels were on average 0.31 eV too low (28%), and its 0/−1 levels 0.13 eV too high (12%). On SiC those of a C adatom over a second-layer C, which may not be the measured centre, were 2.01 eV too high (62%). On the hollow site, which was tried afterwards, its +1/0 level was 0.43 eV too low (13%), and its 0/−1 level 0.92 eV too high (28%). Against 46 measured levels of main-group defects in bulk crystals, placed in the middle of such stacks' channels, HSE06 gave a value for 43, and was 0.13 eV off on average (7% of the gap). That missed our marks, but beat predicting no change between like cases. Against 24 measured levels of transition metals placed likewise, HSE06 was 0.18 eV off on average (13% of the gap). That passed our check. Against 9 measured levels in insulators, which are less surely assigned, HSE06 gave a value for 7, and was 0.54 eV off on average (8% of the insulator's calculated gap), mostly too low. That missed our marks, but beat predicting no change between like cases. Against 36 measured valence offsets at insulators, HSE06 was 0.73 eV off on average (36% of their size), mostly too low. That missed our marks, but beat predicting no change between like cases. HSE06's isotropic hyperfine couplings were a median of 22% from 9 measured ones. That missed our marks, but beat predicting no change between like cases. This stack's HSE06 barrier for holes from 4H-SiC into amorphous SiO₂, at its (0001) face, is 0.30 eV (11%) under the median of 4 laboratories' measurements, which span 1.1 eV. This stack's HSE06 barrier for electrons from the valence edge of 4H-SiC into amorphous SiO₂, at its (0001) face, is 1.05 eV (18%) under one laboratory's measurement. A 4×4 k-mesh moved r²SCAN's formation energies of seven defects by up to 0.03 eV (about 1%) in a stack on Si that is 12 Å wide, and a Si vacancy's by 0.18 eV (about 5%) in one of 11 Å. The search for forms had one round unless the method says two, and it can miss a lower one, above all in a glass. After one round, a harder search put some charge over 0.1 eV lower in r²SCAN in 18 of 70 random defects, by 0.55 eV on average (19% of those formation energies) and up to 1.3. After two, a third round did so in 8 of 50 others, by 0.47 eV on average (23% of those formation energies) and up to 1.0. A state with fewer than two unpaired electrons had our DFT code's light search for lower electronic states, and its standard one lowered none of 180 such states. In 139 defects, VASP's r²SCAN levels on the same structures differed by 0.02 eV on average (0.8% of the first layer's HSE06 gap). In 73 cases drawn at random, a wider search from another seed found a passivated form over 0.1 eV lower in r²SCAN for 21, by up to 3.44 eV (74% of its binding energy). In 69 cases, VASP's r²SCAN binding energy on the same structures differed by 0.03 eV on average (0.5%).", "notes": ["The stack was built round an H atom at this site, so a larger passivant may have less room than one that was there as the insulator grew.", "In each charge the search preferred forms in which the passivant stays as a cap on that atom. One with other bonds can be lower.", "The lone interstitial: In HSE06's charge +1 it brings the new bonds C98–F281 and Si112–F281. In HSE06's charge −1 it brings the new bonds Si110–F281, Si112–F281 and Si114–F281.", "With the passivant: No other charge was run, as no form had an orbital at the defect that could take one in that range. This cell can't show a shallow level.", "With the passivant: The defect may have further levels in its own layer's wider gap, since a charge whose orbital lies in the bands of 4H-SiC can't be kept on it here.", "The interstitial F that some binding energies count from isn't at the named place in every charge. In HSE06 its charge −1 lies 5.1 Å into the 4H-SiC."], "conventions": "Edges, levels and orbitals count from each functional's own valence edge of 4H-SiC, where that layer comes nearest to the bare defect, though a lone interstitial inside that layer counts from the edge at its own place. A built-in field makes that edge vary with depth, which moves any energy that changes the charge. A binding energy is what it takes to remove the passivant, and a reaction energy is negative where passivation gives energy off. An energy at an edge or at mid-gap has the Fermi level there in 4H-SiC, and each defect in its lowest held charge. Atoms keep their numbers in the clean stack, added ones follow those, and z runs across the layers. Each near atom is at its periodic image nearest the defect, so a bond may cross the cell's edge. An IAO charge is an atom's charge in our DFT code's intrinsic atomic orbitals.", "band_edges_eV": {"HSE06": {"4H-SiC": {"valence": 0.0, "conduction": 3.13}, "amorphous SiO₂": {"valence": -2.52, "conduction": 4.96}}, "HISS": {"4H-SiC": {"valence": 0.0, "conduction": 3.67}, "amorphous SiO₂": {"valence": -2.88, "conduction": 5.66}}, "TASK": {"4H-SiC": {"valence": 0.0, "conduction": 2.96}, "amorphous SiO₂": {"valence": -2.31, "conduction": 6.19}}, "r²SCAN": {"4H-SiC": {"valence": 0.0, "conduction": 2.6}, "amorphous SiO₂": {"valence": -2.07, "conduction": 4.29}}, "G₀W₀ from HSE06, in the bulk crystal, on HSE06's scale, with no like correction to the defect's levels": {"known_error": "G₀W₀'s edges aren't shown to be better than the hybrids'. It has no vertex terms or vibrations, its gap of Si is 1.41 eV, or 26% over the 1.12 measured at room temperature, and a start from r²SCAN made seven crystals' gaps 6 to 15% narrower.", "4H-SiC": {"valence": -0.68, "conduction": 3.01}}}, "binding_energy_eV": {"against a free F atom": {"with both in charge 0": {"HSE06": 6.47, "HISS": 6.6, "r²SCAN": 6.65}, "at the valence edge": {"HSE06": 4.93, "HISS": 4.78, "r²SCAN": 5.58}, "at mid-gap": {"HSE06": 6.47, "HISS": 6.6, "r²SCAN": 6.65}, "at the conduction edge": {"HSE06": 6.17, "HISS": 6.24, "r²SCAN": 6.48}}, "against interstitial F, as found at one place 7.1 Å into the 4H-SiC": {"at the valence edge, where HSE06 gives that the charge +1": {"HSE06": 5.0, "r²SCAN": 5.89}, "at mid-gap, where HSE06 gives that the charge −1": {"HSE06": 6.95, "r²SCAN": 6.76}, "at the conduction edge, where HSE06 gives that the charge −1": {"HSE06": 5.08, "r²SCAN": 5.29}}}, "reaction_energy_at_mid-gap_eV": {"exchanging atoms with F₂ molecules": {"HSE06": -5.69, "HISS": -5.95, "r²SCAN": -5.8}, "from HF, giving off 1/2 H₂": {"HSE06": -2.79, "HISS": -2.91, "r²SCAN": -2.98}}, "effect on the gap of 4H-SiC": {"bare, it has a deep level in the gap; with the passivant, it is neutral across the gap": ["HSE06", "HISS", "r²SCAN"]}, "lowest_held_charges_as_the_Fermi_level_rises_through_that_gap": {"bare": {"HSE06": ["+1", "0", "−1"], "HISS": ["+1", "0", "−1"], "TASK": ["+1", "0", "−1"], "r²SCAN": ["+1", "0", "−1"]}, "passivated": {"HSE06": ["0"], "HISS": ["0"], "r²SCAN": ["0"]}}, "charge_transition_levels_eV": {"bare": {"+1/0": {"HSE06": 1.54, "HISS": 1.82, "TASK": 1.19, "r²SCAN": 1.07}, "0/−1": {"HSE06": 2.84, "HISS": 3.31, "TASK": 2.63, "r²SCAN": 2.44}}, "passivated": "No deep level was found."}, "agreement_of_the_functionals": {"spread_of_the_binding_energy_at_mid-gap": "0.18 eV, or 3% of HSE06's binding energy", "all_give_the_reaction_with_the_elements_one_sign": true, "all_give_one_effect_on_the_gap": true}, "bare_at_mid-gap_in_HSE06": [{"charge": "0", "net_spin_moment_mu_B": 1, "atoms": [{"atom": "Si179", "bonds_angstrom": {"C153": 1.889, "C163": 1.899, "C165": 1.909}, "bond_angles_degrees": [109.1, 110.3, 114.0], "iao_charge": 0.74, "iao_charge_in_the_clean_stack": 0.9}], "largest_move_of_a_host_atom_angstrom": {"within 5 Å": 0.03, "beyond": 0.0}, "hirshfeld_spins": {"Si179": 0.6}, "hyperfine_couplings_MHz": [{"atom": "Si179", "isotope": "Si-29", "isotropic": -584.0, "principal_values": [-727.5, -512.5, -512.0]}, {"atom": "Si148", "isotope": "Si-29", "isotropic": -35.2, "principal_values": [-41.0, -32.6, -31.9]}, {"atom": "C165", "isotope": "C-13", "isotropic": 27.5, "principal_values": [22.5, 22.8, 37.4]}, {"atom": "Si150", "isotope": "Si-29", "isotropic": -31.2, "principal_values": [-36.5, -28.9, -28.0]}], "localised_orbitals": [{"eV": 0.98, "spin": "up", "filling": 1.0, "share_on_the_near_atoms": 0.87, "largest_shares": {"Si179": 0.52}}, {"eV": 3.28, "spin": "down", "filling": 0.0, "share_on_the_near_atoms": 0.76, "largest_shares": {"Si179": 0.4}}], "included_correction_for_periodic_images_eV": 0.0}], "passivated_in_HSE06": [{"charge": "0", "net_spin_moment_mu_B": 0, "atoms": [{"atom": "F281", "bonds_angstrom": {"Si179": 1.6}, "iao_charge": -0.54}, {"atom": "Si179", "bonds_angstrom": {"F281": 1.6, "C153": 1.873, "C163": 1.882, "C165": 1.89}, "bond_angles_degrees": [106.2, 107.8, 108.7, 109.3, 110.7, 114.1], "iao_charge": 1.34, "iao_charge_in_the_clean_stack": 0.9}], "new_bonds_angstrom": {"Si179–F281": 1.6}, "largest_move_of_a_host_atom_angstrom": {"within 5 Å": 0.03, "beyond": 0.03}, "included_correction_for_periodic_images_eV": 0.0, "near_atoms_angstrom": {"Si179": [0.0, 0.01, -0.8], "F281": [0.0, -0.01, 0.8], "C165": [0.44, 1.78, -1.3], "C153": [1.32, -1.18, -1.39], "C163": [-1.68, -0.57, -1.41], "O271": [0.49, -2.87, 0.74], "O260": [-3.01, 0.57, 0.68], "Si178": [0.8, -2.92, -0.89], "Si177": [-2.98, 0.68, -0.94], "Si171": [3.04, -0.68, -0.74], "Si180": [-0.94, 2.99, -0.78], "Si172": [2.19, 2.32, -0.71], "O264": [3.18, -0.47, 0.89], "Si176": [-2.18, -2.41, -0.9], "Si191": [0.8, -2.79, 2.32], "Si150": [0.43, 1.76, -3.27], "Si138": [1.29, -1.2, -3.31], "Si148": [-1.69, -0.52, -3.34], "O231": [1.97, -1.8, 2.71]}}], "run_times": ["r²SCAN relaxation in our DFT code, 20 runs (279 to 281 atoms): 40 to 547 s each on 16 vCPUs (AMD EPYC, AMD EPYC 9755, AMD EPYC 9R45, Intel Xeon, Intel Xeon 6975P-C).", "search of the defect's forms with the learned potential PET-MAD, 5 runs (279 to 281 atoms): 209 to 705 s each on 16 vCPUs (AMD EPYC, Intel Xeon).", "r²SCAN single point with a search for lower states in our DFT code, 9 runs (279 to 281 atoms): 90 to 339 s each on 16 vCPUs (AMD EPYC, AMD EPYC 9755, Intel Xeon, Intel Xeon 6975P-C).", "r²SCAN rough single points on the proposed forms in our DFT code, 7 runs (279 to 281 atoms): 31 to 305 s each on 16 vCPUs (AMD EPYC, AMD EPYC 9R45, Intel Xeon, Intel Xeon 6975P-C).", "HSE06 relaxation in our DFT code, 5 runs (280 to 281 atoms): 258 to 733 s each on 16 vCPUs (AMD EPYC, AMD EPYC 9755, Intel Xeon).", "HSE06 single point with a search for lower states in our DFT code, 4 runs (279 to 280 atoms): 31 to 43 s each on one H200.", "HSE06 relaxation in our DFT code, 3 runs (279 atoms): 14 to 21 s each on one H200.", "HISS single point with a search for lower states in our DFT code, 4 runs (279 to 280 atoms): 44 to 70 s each on one H200.", "TASK single point with a search for lower states in our DFT code, 4 runs (279 to 280 atoms): 89 to 264 s each on 16 vCPUs (AMD EPYC).", "relaxations with a learned potential, and not DFT, 8 runs (280 to 281 atoms): 6 to 13 s each on one shared H100.", "HSE06 single point with a search for lower states in our DFT code, 4 runs (280 to 281 atoms): 631 to 1,051 s each on 32 vCPUs (AMD EPYC 9755, Intel Xeon).", "HISS single point with a search for lower states in our DFT code (280 atoms): 45 s on one H100."]}